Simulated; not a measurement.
{"formula": "Ag4TeF10", "space_group": "I4/m", "property": "magnetic ground state among collinear orders", "method": {"name": "r²SCAN", "program": "dft", "known_error": "On oxides and halides that come out as metals without a U in our tests, it told rightly whether a magnet has a net moment or is an antiferromagnet in 25 of 44, and gave moments to 32 of 38 that have no magnetic order. Its competing phases and elements may have used one too. Put on one zero, their energies agreed within 0.13 meV per atom in nine of ten, but about one magnetic run in fifty ended in another state."}, "notes": ["The moments are spins alone, and a site's is that within a sphere whose radius is about 0.4 of its atom's shortest bond.", "A label such as F1 counts that element's sites, in the structure's order.", "The values with spin–orbit coupling rest on a further run, with no atom moved and the spins started along c. All the others leave it out.", "Without a U, r²SCAN can turn an insulating oxide or halide with moments into a metal.", "r²SCAN can give a metal moments that are too large, or that the real one lacks, and can choose the wrong order."], "caution": "Some of these results are doubtful; see the notes after them.", "values": {"magnetic_order": "ferromagnetic", "kind_of_order_is_decided_in_this_method": false, "net_moment_μB_per_formula_unit": 2.0, "magnetisation_T": 0.11, "site_moments_μB": {"Ag": 0.33, "F1": 0.18, "F2": 0.04}, "spin_polarisation_at_fermi_level_percent": -100, "whole_band_gap_of_the_insulating_spin_eV": 3.84, "with_spin_orbit": {"sizes_of_spin_moments_μB": {"Ag": 0.32, "F": {"from": 0.04, "to": 0.17}}, "net_spin_moment_μB_per_formula_unit": 1.94}, "without_it_on_the_same_k_points": {"sizes_of_spin_moments_μB": {"Ag": 0.33, "F": {"from": 0.04, "to": 0.18}}, "net_spin_moment_μB_per_formula_unit": 2.0}, "list_of_orders": [{"order": "parallel spins", "energy_meV_per_magnetic_atom": 0}, {"order": "spins opposed in none of the Ag–Ag pairs at 3.72 Å, none at 3.79 Å, all at 3.91 Å and none at 5.45 Å", "energy_meV_per_magnetic_atom": 2.0}, {"order": "spins opposed in none of the Ag–Ag pairs at 3.72 Å, all at 3.79 Å, none at 3.91 Å and none at 5.45 Å", "energy_meV_per_magnetic_atom": 6.8}, {"order": "spins opposed in none of the Ag–Ag pairs at 3.72 Å, all at 3.79 Å, all at 3.91 Å and none at 5.45 Å", "energy_meV_per_magnetic_atom": 7.1}, {"order": "spins opposed in all of the Ag–Ag pairs at 3.72 Å, half at 3.79 Å, half at 3.91 Å and none at 5.45 Å", "energy_meV_per_magnetic_atom": 46}]}, "structure": {"cell": {"a": 8.69, "c": 5.447}, "sites": [["Ag", "8h", 0.1949, 0.411, 0], ["Te", "2a", 0, 0, 0], ["F", "4d", 0, 0.5, 0.25], ["F", "16i", 0.1163, 0.1689, 0.2338]], "relaxed_in": "r²SCAN", "starting_structure": "a calculated one from the Alexandria database"}, "ground_state": {"method": "r²SCAN", "program": "dft", "energy_above_hull_meV_per_atom": 107}, "notes_on_the_results": {"notes": ["By their coarse meshes of k-points, the list's energies can be several meV off.", "The polarisation is averaged over about 0.1 eV, and is negative since it favours the minority spin.", "The magnetic order is undecided, since the lowest states are too close to rank with confidence. One of them has opposed spins and no net moment, and the values are for another.", "This is the lowest state found from nine collinear starts. The list's distances and energies, per Ag, are from rougher runs with fewer k-points, on the structure relaxed from parallel spins. With the full k-points, and relaxed only where that promised a gain, the best other state lies 2.0 meV per Ag higher. The list leaves out further states, from +28 up.", "The ground state's Fermi level lies about 0.2 eV below a gap of about 3.3 eV, with 2 holes between them for every 15 atoms. It is a half-metal, with its gap in the majority spin."]}}